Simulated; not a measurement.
{"formula": "C11H18Cl3N2NbO2", "space_group": "P-1", "property": "refractive index and optical absorption", "method": {"name": "r²SCAN+rVV10 by independent particles, moved to HSE06's gap, without excitons, local fields, phonons or spin–orbit coupling", "program": "dft", "known_error": "In our tests on three crystals of molecules or rare-gas atoms the refractive index was 6 to 9% too high, partly because their relaxed cells are denser than the measured ones."}, "notes": ["The onsets rest on HSE06's gap, which is too narrow in such crystals, and leave out excitons, which lower a real edge and so take back much of that error, or reverse it. In our two tests, that gap lay 0.3 and 0.4 eV above the measured edge of absorption.", "Coordinates of k are in the reciprocal axes of the conventional cell."], "caution": "The crystal's structure or ground state is in some doubt; see the notes after the results.", "structure": {"cell": {"a": 7.463, "b": 10.378, "c": 11.17, "alpha": 65.11, "beta": 80.12, "gamma": 84.08}, "sites": [["N", "2i", 0.0749, 0.2308, 0.4193], ["N", "2i", 0.1612, 0.2159, 0.3129], ["H", "2i", 0.0355, 0.9444, 0.4094], ["H", "2i", 0.0647, 0.4711, 0.2004], ["H", "2i", 0.1232, 0.1533, 0.6178], ["H", "2i", 0.1278, 0.3157, 0.8166], ["H", "2i", 0.1617, 0.7392, 0.3864], ["H", "2i", 0.2012, 0.0423, 0.5329], ["H", "2i", 0.1803, 0.6917, 0.8568], ["H", "2i", 0.1791, 0.7899, 0.0288], ["H", "2i", 0.2494, 0.8721, 0.7846], ["H", "2i", 0.329, 0.637, 0.0524], ["H", "2i", 0.343, 0.3143, 0.6205], ["H", "2i", 0.3564, 0.5289, 0.4059], ["H", "2i", 0.3542, 0.6155, 0.7019], ["H", "2i", 0.3598, 0.8484, 0.1522], ["H", "2i", 0.3949, 0.8006, 0.6007], ["H", "2i", 0.406, 0.1172, 0.9104], ["H", "2i", 0.4179, 0.3244, 0.3619], ["H", "2i", 0.4787, 0.2964, 0.8356], ["Nb", "2i", 0.3072, 0.186, 0.1828], ["C", "2i", 0.0255, 0.5274, 0.7131], ["C", "2i", 0.0338, 0.6477, 0.5917], ["C", "2i", 0.0906, 0.1131, 0.5485], ["C", "2i", 0.1351, 0.4081, 0.722], ["C", "2i", 0.1528, 0.6467, 0.4805], ["C", "2i", 0.2554, 0.407, 0.6124], ["C", "2i", 0.2627, 0.5271, 0.4922], ["C", "2i", 0.2832, 0.7628, 0.8504], ["C", "2i", 0.3024, 0.7482, 0.9869], ["C", "2i", 0.4453, 0.702, 0.6752], ["C", "2i", 0.4839, 0.8143, 0.1048], ["O", "2i", 0.4546, 0.8297, 0.9752], ["O", "2i", 0.4575, 0.7215, 0.794], ["Cl", "2i", 0.1147, 0.0617, 0.1178], ["Cl", "2i", 0.2574, 0.4091, 0.0028], ["Cl", "2i", 0.4461, 0.9663, 0.3286]], "relaxed_in": "r²SCAN+rVV10", "starting_structure": "a measured one from the Crystallography Open Database"}, "values": {"refractive_index_at_long_wavelengths": 1.82, "electronic_permittivity": 3.3, "refractive_index_at_589_nm": 1.89, "refractive_index_at_589_nm_by_polarisation": {"at 30° from a": 1.67, "at 56° from c": 1.86, "at 47° from c": 2.11}, "birefringence_at_long_wavelengths": 0.344, "birefringence_at_589_nm": 0.437, "abbe_number": null, "onset_of_direct_absorption_at_1_per_μm_eV": 3.65, "onset_above_band_gap_eV": 1.38, "onset_of_direct_absorption_at_10_per_μm_eV": 3.83, "direct_absorption_at_589_nm_per_μm": 0, "efficiency_of_an_ideal_solar_cell_0.5_μm_thick_by_direct_absorption_percent": 2.1}, "ground_state": {"method": "r²SCAN+rVV10", "program": "dft", "energy_above_hull_meV_per_atom": 244, "magnetic_order": "none"}, "notes_on_the_results": {"notes": ["Every transition is moved up by 0.82 eV, which makes the least direct gap 2.29 eV, as in HSE06. The band gap in HSE06 is 2.27 eV, and without phonons nothing is absorbed between the two.", "The transition across r²SCAN+rVV10's least direct gap, at the zone-boundary point k = (0, 0.5, 0.5), is forbidden or nearly so: its Kane energy 2|p|²/m is under 0.01 eV. The first transition at that point whose mean Kane energy is 1 eV or more lies 1.60 eV higher.", "Direct absorption that is under 1 per μm, but can still matter in a thick piece, begins at the least direct gap of 2.29 eV.", "Some polarisation reaches 1 per μm at 3.62 eV, and at 3.88 eV all of them do, a spread of 0.26 eV. The first polarisation lies at 40° from c and the last at 34° from a, 77° apart.", "Up to 9 eV, the mean ε₂, smoothed by 0.1 eV, has 5 peaks, of which the lowest in energy and the most prominent are 5.7 at 4.0 eV, 2.6 at 5.5 eV, 2.4 at 6.3 eV and 2.0 at 8.2 eV.", "The mean index rises by 0.0483 from 656 to 486 nm, for an Abbe number of 18.4, which doesn't count, since the crystal absorbs at or near those wavelengths.", "Sunlight (AM1.5G) offers 9.4 mA/cm² above the band gap of 2.27 eV, of which a film 500 nm thick on a mirror, with no reflection at its front, absorbs 1.2. With only the radiative loss of a perfect absorber with that gap, a film's efficiency would be 2.1%.", "The remaining notes are on the crystal's structure and ground state.", "In our tests on crystals of molecules, so narrow a gap in r²SCAN+rVV10 was typically 25 to 40% narrower than HSE06's."]}, "run_times": {"this_property": ["HSE06 single point with band energies (74 atoms, 12 k-points, bands at 6 k-points): 72 s on 32 vCPUs (Intel Xeon).", "r²SCAN+rVV10 single point with independent-particle optics (74 atoms, 36 k-points, 311 bands, k·p interpolation between the k-points): 2.5 min on 16 vCPUs (Intel Xeon).", "r²SCAN+rVV10 single point with independent-particle optics (74 atoms, 36 k-points, 1 k-point for the optics, 99 empty bands): 92 s on 16 vCPUs (Intel Xeon).", "Together these used 1.7 vCPU-hours."]}}